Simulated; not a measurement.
{"formula": "RuSb2", "space_group": "Pnnm", "property": "the paramagnet's gap, local moments and mass enhancement, from its d electrons' repulsion", "method": {"name": "DFT+DMFT, starting from the crystal as relaxed in r²SCAN", "program": "w2dynamics 1.1.5; Quantum ESPRESSO 7.5; TRIQS 4.0.2", "settings": {"double_counting": "fixed", "kelvin": 600, "anion_u": true}, "run_in": "r²SCAN+DMFT at 600 K with a fixed double counting", "by_quantity": ["band gap: r²SCAN+DMFT at 600 K with a fixed double counting, paramagnetic"], "in_general": "Dynamical mean-field theory solves open d shells' density–density repulsion by quantum Monte Carlo, without magnetic order, spin–orbit coupling or correlations between atoms. It starts from DFT, with a fixed U lowering anions' p levels. U is from linear response (±0.5 eV), and J 70% of the atom's. Gaps are mostly within 1 eV of measurement (Fe₂O₃'s is nearly doubled), γ within about threefold. Some Mott insulators stay metallic. Its bands are r²SCAN's, or PBEsol's if that loop fails, lets a d count run away or loses a high spin. In our tests its gaps on r²SCAN's and PBEsol's bands differed by up to about 0.8 eV, either way. On r²SCAN's its γ was lower in 9 of 10 metals, typically by 15%, and so further below measurement in 8. On r²SCAN's bands over a third of the high-spin oxides of Mn, Fe and Co didn't settle, and so got no values. On PBEsol's, the fluoride MnF₂'s gap is 2 to 4 eV too narrow. Quantum ESPRESSO gives the bands and U. TRIQS gives the orbitals and lattice sums, and w2dynamics the Monte Carlo, which TRIQS repeats. Our own scripts run the loop, fit the self-energy, and derive gaps, masses and γ.", "caveats": ["A broad band may give none, though it holds many states. The gap is found from a self-energy that is continued from imaginary frequencies, so gaps that differ by under about 0.4 eV may differ only by noise.", "Hund's coupling, the double counting and the use of a U on anions were chosen here to suit measured gaps, masses and heat capacities, perhaps including this crystal's."]}, "notes": ["DFT+DMFT of the paramagnet at 600 K, by w2dynamics and TRIQS on Quantum ESPRESSO's r²SCAN bands without spin (with a GGA's pseudopotentials). The p levels are lowered by a fixed U, from linear response in other compounds: 2 eV on Sb. The d shells have U from linear response in PBEsol and J at 70% of the free atom's: 4.5 and 0.62 eV for Ru. The double counting is fixed at the bands' own d counts, which holds the shells near those, in place of the density's feedback."], "structure": {"cell": {"a": 5.979, "b": 6.714, "c": 3.214}, "sites": [["Ru", "2a", 0, 0, 0], ["Sb", "4g", 0.1825, 0.3588, 0]], "relaxed_in": "r²SCAN", "starting_structure": "a measured one from the Crystallography Open Database"}, "values": {"paramagnet's_state_by_DMFT_(insulator_semimetal_bad_metal_damped_metal_or_Fermi_liquid)": "insulator", "paramagnet's_gap_by_DMFT_in_eV": 0.2, "magnetic_ions'_share_of_the_states_at_the_poorer_edge_of_the_gap_by_DMFT_taken_as_0_if_there_is_no_gap_or_a_wide_band_sets_it_in_%": 0, "mass_enhancement_by_DMFT": null, "electronic_heat_capacity_coefficient_γ_by_DMFT_per_formula_unit_in_mJ/(mol_K²)": null, "paramagnet's_largest_lasting_local_moment_along_one_axis_by_DMFT_in_μB": 0, "largest_instantaneous_local_moment_along_one_axis_by_DMFT_in_μB": 1.4}, "notes_on_the_results": {"notes": ["The paramagnet is an insulator, with a gap of 0.2 eV, where the bands have a gap of 0.3 eV. In their nearest 0.5 eV, the main bodies of states are 46% Ru d on the filled side and 69% Ru d on the empty one.", "Ru's d shell holds 7.65 electrons with its share of the bonds (7.60 in the bands), and that number fluctuates by ±0.92. Electrons in each orbital (x lies along a, and z at right angles to a and b): eg 1.28; eg 1.47; t₂g 1.80; t₂g 1.83; t₂g (dz²) 1.26.", "Ru's moment is 1.40 μB at any instant, as a root mean square along one axis, and 0.00 μB of that lasts rather than being screened. Its d states peak at about −1.6 and +0.6 eV from the middle of the gap. Peaks that lie over 1 eV away are rough, and may merge. A broad band may give none, though it holds many states. The gap is found from a self-energy that is continued from imaginary frequencies, so gaps that differ by under about 0.4 eV may differ only by noise."]}, "run_times": {"this_calculation": ["Quantum ESPRESSO, DFPT@PBEsol linear-response Hubbard U with its ground state (6 atoms, 1 perturbed atom, coarse k- and q-meshes): 2.3 min on 16 vCPUs (AMD EPYC)."]}}